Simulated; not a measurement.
{"formula": "Li2YbVF8", "space_group": "I-4", "property": "orbital make-up of the electronic states", "method": {"name": "r²SCAN+U (U = 1 eV on V), with Löwdin's projections of the states", "program": "our DFT code", "known_error": "In our tests on eleven compounds of Cr to Ni, VASP's U, which acts on other orbitals than our DFT code's, gave the d states 1 to 9 points more of the valence edge, in one made the lowest empty state another band's, and moved the d states' centre up by up to 0.4 eV and the anion's p down by up to 0.6 in the five where those were compared, while another choice of orbitals often changes a share by 10 to 60% of itself."}, "notes": ["Our DFT code projects the states on free atoms' orbitals, made orthogonal by Löwdin's method, and our own script averages over energy, so counts and shares are approximate.", "A shell's centre is the mean energy of the middle 80% of its filled states, over all its element's atoms, and its marks are the means around their 10% and 90% points. Its count includes its share of the bonds, so a formally empty shell has one too.", "What a shell has below the lowest energy that is counted, as in the 2s bands of N, O and F, is left out, so its count can be short.", "Energies are from the valence-band top, and states are counted down to −12 eV. A shell may have gaps between its marks, so its centre is a mean and needn't be a level. Weight in a distant band can pull a mark far out, and the centre too.", "The U lowers the filled states of the shell that it acts on and raises the empty ones, so these figures depend on its size.", "The shares of the highest filled and the lowest empty state are means over any states that are degenerate with them. Those within 0.3 eV can differ, since a flatter band nearby can outweigh that state.", "The rest of the states lies in shells that aren't named, such as most elements' outer s, or in no orbital, as between the atoms. Most metals' empty p shells aren't projected on, so their neighbours' counts and shares take in part of that weight.", "The d shell of Yb is wide enough to take in part of the neighbours' states, so its weight in the filled states can be too high.", "These states are calculated without spin–orbit coupling, which would split Yb 4f, and could mix or swap the make-up of the band edges.", "The remaining notes are on the crystal's structure and ground state.", "r²SCAN binds trivalent Yb too weakly, by about 0.6 eV for each Yb atom beyond its usual error, and divalent YbCl₂ by 0.4, in our tests against measurement. It also puts Yb's filled 4f levels too high, which narrows the gap of a compound of divalent Yb or closes it.", "Beside the open 4f shell of trivalent Ce, Eu or Yb, the gap in r²SCAN+U usually opens at the 4f levels, and was 4 to 8 times too narrow in our tests on five oxides.", "With spin–orbit coupling a gap in r²SCAN+U is usually too narrow, so it needn't be nearer the real one than the gap without.", "r²SCAN+U can choose the wrong magnetic order, or give one to a crystal that really has none."], "caution": "The crystal's structure or ground state is in some doubt; see the notes after the results.", "structure": {"cell": {"a": 4.992, "c": 10.191}, "sites": [["Li", "2a", 0, 0, 0], ["Li", "2c", 0, 0.5, 0.25], ["Yb", "2b", 0, 0, 0.5], ["V", "2d", 0, 0.5, 0.75], ["F", "8g", 0.1732, 0.2744, 0.9069], ["F", "8g", 0.198, 0.7812, 0.3329]], "relaxed_in": "r²SCAN+U (U = 1 eV on V)", "starting_structure": "a calculated one from the Alexandria database"}, "values": {"filled_shells": {"Yb 5d": {"electrons_per_atom": 0.9, "centre_eV": -4.99, "lower_mark_eV": -5.9, "upper_mark_eV": -3.3}, "Yb 4f": {"electrons_per_atom": 13.0, "centre_eV": -1.77, "lower_mark_eV": -2.9, "upper_mark_eV": -0.8}, "V 3d": {"electrons_per_atom": 2.9, "centre_eV": -2.19, "lower_mark_eV": -5.5, "upper_mark_eV": -0.1}, "F 2p": {"electrons_per_atom": 5.6, "centre_eV": -4.11, "lower_mark_eV": -5.6, "upper_mark_eV": -2.8}}, "shares_within_0.3_eV_of_the_valence_band_top_percent": {"V 3d": 76, "F 2p": 19, "Yb 4f": 2, "Yb 5d": 1, "the rest": 2}, "shares_within_0.3_eV_of_the_conduction_band_bottom_percent": {"Yb 4f": 93, "F 2p": 5, "V 3d": 1, "the rest": 1}, "shares_of_the_highest_filled_state_percent": {"V 3d": 68, "F 2p": 21, "Yb 4f": 10, "the rest": 2}, "shares_of_the_lowest_empty_state_percent": {"Yb 4f": 95, "F 2p": 4, "the rest": 1}, "other_spins_edge_below_the_valence_band_top_eV": 1.84, "other_spins_edge_above_the_conduction_band_bottom_eV": 3.48, "top_and_bottom_have_opposite_spins": false}, "ground_state": {"method": "r²SCAN+U", "program": "our DFT code", "energy_above_hull_meV_per_atom": 49, "magnetic_order": "ferrimagnetic"}, "notes_on_the_results": {"notes": ["The remaining notes are on the crystal's structure and ground state.", "The electrons with a U may settle in several states, and this is the lowest that a search found in this cell."]}, "run_times": {"this_property": ["Our DFT code, r²SCAN+U single point with density of states (12 atoms, 7×7×7 k-mesh, 13×13×13 k-mesh for the density of states, spin-polarised): 5.0 min on 16 vCPUs (Intel Xeon)."]}}